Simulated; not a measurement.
{"series": "Core levels after adsorption of SiMe3Cl on the metals, nitrides and oxides that meet in selective deposition", "what_changes": "the surface", "about": "These values are gathered from the members' own records, and the series may have further members that aren't given here. A pair of members is compared in the methods that have both. The methods disagree on it if two put it in opposite orders, each by more than any stated margin, and it's otherwise too close to tell if one is within that margin. Signs are counted likewise. A percentage is null where the mean size is within the margin. Agreement between methods doesn't show that they're right.", "quantities": [{"quantity": "Si 2p3/2 binding energy from the Fermi level, in eV", "methods_and_checks": ["Plane-wave PAW DFT in VASP 6.6.1, as the difference of total energies with and without a core hole, corrected on a surface for the hole's periodic images. Each functional takes the same structure, which r²SCAN+rVV10 in our DFT code relaxed, mostly from a learned potential's proposal. Each element's binding energies are tied to one measured line, so the functionals' agreement on their size shows little, and it's their changes between members that test them. The runs have a frozen core, and on our test molecules r²SCAN's 2p shifts of Al, Si, P and S were on average 6 to 7% larger than all-electron PySCF's, by up to 0.6 eV, and some metals' were off by as large a share or more. A small shift whose initial- and final-state parts nearly cancel can be off by a larger one. A member with unlike atoms of an element gives the sort that its note names. Unless the quantity names an element, that atom can be of another element from one member to the next, as the one that binds comes first. Outside metals each face has its own zero, its vacuum level, so a change of binding energy between faces includes that of their potentials, and spectra wouldn't show it as it stands. Members can differ in their site and coverage, and their own records have the known errors."], "members": [{"member": "bare Cu(111)", "note": "2p3/2 of Si in SiMe3Cl, bonded to 3 C and Cl; its own record has a doubt; its sort is unchecked against measurements. With a hole in every cell the work function is under 2 eV, so the species probably draws too many electrons.", "r²SCAN": 101.48, "RPBE": 101.42, "PBEsol": 101.31}, {"member": "bare Co(0001)", "note": "2p3/2 of Si in SiMe3Cl, bonded to 3 C and Cl; its own record has a doubt; its sort is unchecked against measurements. With a hole in every cell the work function is under 2 eV, so the species probably draws too many electrons.", "r²SCAN": 101.25, "RPBE": 101.33, "PBEsol": 101.22}, {"member": "bare Ru(0001)", "note": "2p3/2 of Si in SiMe3Cl, bonded to 3 C and Cl; its sort is unchecked against measurements", "r²SCAN": 101.3, "RPBE": 101.2, "PBEsol": 101.11}, {"member": "Ru(0001), with a quarter layer of O in hcp hollows (2×2)", "note": "2p3/2 of Si in SiMe3Cl, bonded to 3 C and Cl; its sort is unchecked against measurements", "r²SCAN": 101.22, "RPBE": 101.16, "PBEsol": 101.08}, {"member": "bare Mo(110)", "note": "2p3/2 of Si in SiMe3Cl, bonded to 3 C and Cl; its sort is unchecked against measurements", "r²SCAN": 101.57, "RPBE": 101.45, "PBEsol": 101.4}, {"member": "Mo(110), with half a layer of O in threefold hollows (2×1)", "note": "2p3/2 of Si in SiMe3Cl, bonded to 3 C and Cl; its sort is unchecked against measurements", "r²SCAN": 101.42, "RPBE": 101.35, "PBEsol": 101.28}, {"member": "bare W(110)", "note": "2p3/2 of Si in SiMe3Cl, bonded to 3 C and Cl; its own record has a doubt; its sort is unchecked against measurements", "r²SCAN": 101.42, "RPBE": 101.34, "PBEsol": 101.29}, {"member": "bare TiN(100)", "note": "2p3/2 of Si in SiMe3Cl, bonded to 3 C and Cl; its own record has a doubt; its sort is unchecked against measurements. With a hole in every cell the work function is under 2 eV, so the species probably draws too many electrons.", "r²SCAN": 102.7, "RPBE": 102.49, "PBEsol": 102.46}], "agreement": {"margin": 0.1, "all methods": {"on_each_member's_sign": {"agree": 8, "disagree": 0}, "on_each_pair's_order": {"agree": 17, "disagree": 0, "too_close_to_tell": 11}}, "RPBE against r²SCAN": {"on_each_member's_sign": {"agree": 8, "disagree": 0}, "on_each_pair's_order": {"agree": 17, "disagree": 0, "too_close_to_tell": 11}, "mean_difference": -0.0775, "mean_absolute_difference_as_percent_of_the_mean_size": 0.1, "mean_absolute_difference_in_changes_between_members_as_percent_of_their_mean_size": 19.7}, "PBEsol against r²SCAN": {"on_each_member's_sign": {"agree": 8, "disagree": 0}, "on_each_pair's_order": {"agree": 18, "disagree": 0, "too_close_to_tell": 10}, "mean_difference": -0.151, "mean_absolute_difference_as_percent_of_the_mean_size": 0.1, "mean_absolute_difference_in_changes_between_members_as_percent_of_their_mean_size": 15.1}}}, {"quantity": "shift from free SiMe3Cl's Si bonded to 3 C and Cl, in eV", "methods_and_checks": ["Plane-wave PAW DFT in VASP 6.6.1, as the difference of total energies with and without a core hole, corrected on a surface for the hole's periodic images. Each functional takes the same structure, which r²SCAN+rVV10 in our DFT code relaxed, mostly from a learned potential's proposal. Each element's binding energies are tied to one measured line, so the functionals' agreement on their size shows little, and it's their changes between members that test them. The runs have a frozen core, and on our test molecules r²SCAN's 2p shifts of Al, Si, P and S were on average 6 to 7% larger than all-electron PySCF's, by up to 0.6 eV, and some metals' were off by as large a share or more. A small shift whose initial- and final-state parts nearly cancel can be off by a larger one. A member with unlike atoms of an element gives the sort that its note names. Unless the quantity names an element, that atom can be of another element from one member to the next, as the one that binds comes first. Outside metals each face has its own zero, its vacuum level, so a change of binding energy between faces includes that of their potentials, and spectra wouldn't show it as it stands. Members can differ in their site and coverage, and their own records have the known errors."], "members": [{"member": "bare Cu(111)", "note": "2p3/2 of Si in SiMe3Cl, bonded to 3 C and Cl; counted from free SiMe3Cl's Si bonded to 3 C and Cl; its own record has a doubt; its sort is unchecked against measurements. With a hole in every cell the work function is under 2 eV, so the species probably draws too many electrons.", "r²SCAN": -0.58, "RPBE": -0.78, "PBEsol": -0.66}, {"member": "bare Co(0001)", "note": "2p3/2 of Si in SiMe3Cl, bonded to 3 C and Cl; counted from free SiMe3Cl's Si bonded to 3 C and Cl; its own record has a doubt; its sort is unchecked against measurements. With a hole in every cell the work function is under 2 eV, so the species probably draws too many electrons.", "r²SCAN": -0.65, "RPBE": -0.7, "PBEsol": -0.57}, {"member": "bare Ru(0001)", "note": "2p3/2 of Si in SiMe3Cl, bonded to 3 C and Cl; counted from free SiMe3Cl's Si bonded to 3 C and Cl; its sort is unchecked against measurements", "r²SCAN": -0.56, "RPBE": -0.74, "PBEsol": -0.61}, {"member": "Ru(0001), with a quarter layer of O in hcp hollows (2×2)", "note": "2p3/2 of Si in SiMe3Cl, bonded to 3 C and Cl; counted from free SiMe3Cl's Si bonded to 3 C and Cl; its sort is unchecked against measurements", "r²SCAN": -0.49, "RPBE": -0.62, "PBEsol": -0.51}, {"member": "bare Mo(110)", "note": "2p3/2 of Si in SiMe3Cl, bonded to 3 C and Cl; counted from free SiMe3Cl's Si bonded to 3 C and Cl; its sort is unchecked against measurements", "r²SCAN": -0.71, "RPBE": -0.91, "PBEsol": -0.76}, {"member": "Mo(110), with half a layer of O in threefold hollows (2×1)", "note": "2p3/2 of Si in SiMe3Cl, bonded to 3 C and Cl; counted from free SiMe3Cl's Si bonded to 3 C and Cl; its sort is unchecked against measurements", "r²SCAN": -0.4, "RPBE": -0.56, "PBEsol": -0.46}, {"member": "bare W(110)", "note": "2p3/2 of Si in SiMe3Cl, bonded to 3 C and Cl; counted from free SiMe3Cl's Si bonded to 3 C and Cl; its own record has a doubt; its sort is unchecked against measurements", "r²SCAN": -0.58, "RPBE": -0.79, "PBEsol": -0.69}, {"member": "bare TiN(100)", "note": "2p3/2 of Si in SiMe3Cl, bonded to 3 C and Cl; counted from free SiMe3Cl's Si bonded to 3 C and Cl; its own record has a doubt; its sort is unchecked against measurements. With a hole in every cell the work function is under 2 eV, so the species probably draws too many electrons.", "r²SCAN": -1.51, "RPBE": -1.69, "PBEsol": -1.53}, {"member": "hydroxylated monoclinic HfO₂(-111), with 2.3 terminal OH and 2.3 bridging OH per nm²", "note": "2p3/2 of Si in SiMe3Cl, bonded to 3 C and Cl; counted from free SiMe3Cl's Si bonded to 3 C and Cl; its sort is unchecked against measurements", "r²SCAN": -0.15, "HSE06": -0.13, "PBEsol": -0.21}, {"member": "amorphous SiO₂ with 4.1 OH per nm²", "note": "2p3/2 of Si in SiMe3Cl (which has no bond to the surface), bonded to 3 C and Cl; counted from free SiMe3Cl's Si bonded to 3 C and Cl; its sort is unchecked against measurements", "r²SCAN": -0.14, "HSE06": -0.14, "PBEsol": -0.2}], "agreement": {"margin": 0.1, "all methods": {"on_each_member's_sign": {"agree": 10, "disagree": 0}, "on_each_pair's_order": {"agree": 30, "disagree": 0, "too_close_to_tell": 15}}, "PBEsol against r²SCAN": {"on_each_member's_sign": {"agree": 10, "disagree": 0}, "on_each_pair's_order": {"agree": 30, "disagree": 0, "too_close_to_tell": 15}, "mean_difference": -0.043, "mean_absolute_difference_as_percent_of_the_mean_size": 10.2, "mean_absolute_difference_in_changes_between_members_as_percent_of_their_mean_size": 13.3}, "RPBE against r²SCAN": {"on_each_member's_sign": {"agree": 8, "disagree": 0}, "on_each_pair's_order": {"agree": 16, "disagree": 0, "too_close_to_tell": 12}, "mean_difference": -0.164, "mean_absolute_difference_as_percent_of_the_mean_size": 23.9, "mean_absolute_difference_in_changes_between_members_as_percent_of_their_mean_size": 17.4}, "HSE06 against r²SCAN": {"on_each_member's_sign": {"agree": 2, "disagree": 0}, "on_each_pair's_order": {"agree": 0, "disagree": 0, "too_close_to_tell": 1}, "mean_difference": 0.01, "mean_absolute_difference_as_percent_of_the_mean_size": 6.9, "mean_absolute_difference_in_changes_between_members_as_percent_of_their_mean_size": null}}}, {"quantity": "Cl 2p3/2 binding energy from the Fermi level, in eV", "methods_and_checks": ["Plane-wave PAW DFT in VASP 6.6.1, as the difference of total energies with and without a core hole, corrected on a surface for the hole's periodic images. Each functional takes the same structure, which r²SCAN+rVV10 in our DFT code relaxed, mostly from a learned potential's proposal. Each element's binding energies are tied to one measured line, so the functionals' agreement on their size shows little, and it's their changes between members that test them. The runs have a frozen core, and on our test molecules r²SCAN's 2p shifts of Al, Si, P and S were on average 6 to 7% larger than all-electron PySCF's, by up to 0.6 eV, and some metals' were off by as large a share or more. A small shift whose initial- and final-state parts nearly cancel can be off by a larger one. A member with unlike atoms of an element gives the sort that its note names. Unless the quantity names an element, that atom can be of another element from one member to the next, as the one that binds comes first. Outside metals each face has its own zero, its vacuum level, so a change of binding energy between faces includes that of their potentials, and spectra wouldn't show it as it stands. Members can differ in their site and coverage, and their own records have the known errors."], "members": [{"member": "bare Cu(111)", "note": "2p3/2 of Cl in SiMe3Cl, bonded to Si, and to Cu of the surface; its own record has a doubt; its sort is unchecked against measurements. With a hole in every cell the work function is under 2 eV, so the species probably draws too many electrons.", "r²SCAN": 199.69, "RPBE": 199.69, "PBEsol": 199.58}, {"member": "bare Co(0001)", "note": "2p3/2 of Cl in SiMe3Cl, bonded to Si, and to Co of the surface; its sort is unchecked against measurements", "r²SCAN": 199.61, "RPBE": 199.69, "PBEsol": 199.59}, {"member": "bare Ru(0001)", "note": "2p3/2 of Cl in SiMe3Cl, bonded to Si, and to Ru of the surface; its sort is unchecked against measurements", "r²SCAN": 199.77, "RPBE": 199.74, "PBEsol": 199.65}, {"member": "Ru(0001), with a quarter layer of O in hcp hollows (2×2)", "note": "2p3/2 of Cl in SiMe3Cl, bonded to Si, and to Ru of the surface; its sort is unchecked against measurements", "r²SCAN": 199.59, "RPBE": 199.59, "PBEsol": 199.53}, {"member": "bare Mo(110)", "note": "2p3/2 of Cl in SiMe3Cl, bonded to Si, and to Mo of the surface; its sort is unchecked against measurements", "r²SCAN": 200.1, "RPBE": 200.06, "PBEsol": 200.0}, {"member": "Mo(110), with half a layer of O in threefold hollows (2×1)", "note": "2p3/2 of Cl in SiMe3Cl, bonded to Si, and to Mo of the surface; its sort is unchecked against measurements", "r²SCAN": 199.75, "RPBE": 199.73, "PBEsol": 199.67}, {"member": "bare W(110)", "note": "2p3/2 of Cl in SiMe3Cl, bonded to Si, and to W of the surface; its sort is unchecked against measurements", "r²SCAN": 199.94, "RPBE": 199.94, "PBEsol": 199.9}, {"member": "bare TiN(100)", "note": "2p3/2 of Cl in SiMe3Cl, bonded to Si, and to Ti of the surface; its own record has a doubt; its sort is unchecked against measurements. With a hole in every cell the work function is under 2 eV, so the species probably draws too many electrons.", "r²SCAN": 201.45, "RPBE": 201.26, "PBEsol": 201.19}], "agreement": {"margin": 0.1, "all methods": {"on_each_member's_sign": {"agree": 8, "disagree": 0}, "on_each_pair's_order": {"agree": 19, "disagree": 0, "too_close_to_tell": 9}}, "RPBE against r²SCAN": {"on_each_member's_sign": {"agree": 8, "disagree": 0}, "on_each_pair's_order": {"agree": 20, "disagree": 0, "too_close_to_tell": 8}, "mean_difference": -0.025, "mean_absolute_difference_as_percent_of_the_mean_size": 0.0, "mean_absolute_difference_in_changes_between_members_as_percent_of_their_mean_size": 13.5}, "PBEsol against r²SCAN": {"on_each_member's_sign": {"agree": 8, "disagree": 0}, "on_each_pair's_order": {"agree": 19, "disagree": 0, "too_close_to_tell": 9}, "mean_difference": -0.0987, "mean_absolute_difference_as_percent_of_the_mean_size": 0.0, "mean_absolute_difference_in_changes_between_members_as_percent_of_their_mean_size": 13.9}}}, {"quantity": "shift from free SiMe3Cl's Cl bonded to Si, in eV", "methods_and_checks": ["Plane-wave PAW DFT in VASP 6.6.1, as the difference of total energies with and without a core hole, corrected on a surface for the hole's periodic images. Each functional takes the same structure, which r²SCAN+rVV10 in our DFT code relaxed, mostly from a learned potential's proposal. Each element's binding energies are tied to one measured line, so the functionals' agreement on their size shows little, and it's their changes between members that test them. The runs have a frozen core, and on our test molecules r²SCAN's 2p shifts of Al, Si, P and S were on average 6 to 7% larger than all-electron PySCF's, by up to 0.6 eV, and some metals' were off by as large a share or more. A small shift whose initial- and final-state parts nearly cancel can be off by a larger one. A member with unlike atoms of an element gives the sort that its note names. Unless the quantity names an element, that atom can be of another element from one member to the next, as the one that binds comes first. Outside metals each face has its own zero, its vacuum level, so a change of binding energy between faces includes that of their potentials, and spectra wouldn't show it as it stands. Members can differ in their site and coverage, and their own records have the known errors."], "members": [{"member": "bare Cu(111)", "note": "2p3/2 of Cl in SiMe3Cl, bonded to Si, and to Cu of the surface; counted from free SiMe3Cl's Cl bonded to Si; its own record has a doubt; its sort is unchecked against measurements. With a hole in every cell the work function is under 2 eV, so the species probably draws too many electrons.", "r²SCAN": -0.78, "RPBE": -0.95, "PBEsol": -0.82}, {"member": "bare Co(0001)", "note": "2p3/2 of Cl in SiMe3Cl, bonded to Si, and to Co of the surface; counted from free SiMe3Cl's Cl bonded to Si; its sort is unchecked against measurements", "r²SCAN": -0.69, "RPBE": -0.79, "PBEsol": -0.63}, {"member": "bare Ru(0001)", "note": "2p3/2 of Cl in SiMe3Cl, bonded to Si, and to Ru of the surface; counted from free SiMe3Cl's Cl bonded to Si; its sort is unchecked against measurements", "r²SCAN": -0.5, "RPBE": -0.66, "PBEsol": -0.5}, {"member": "Ru(0001), with a quarter layer of O in hcp hollows (2×2)", "note": "2p3/2 of Cl in SiMe3Cl, bonded to Si, and to Ru of the surface; counted from free SiMe3Cl's Cl bonded to Si; its sort is unchecked against measurements", "r²SCAN": -0.52, "RPBE": -0.65, "PBEsol": -0.49}, {"member": "bare Mo(110)", "note": "2p3/2 of Cl in SiMe3Cl, bonded to Si, and to Mo of the surface; counted from free SiMe3Cl's Cl bonded to Si; its sort is unchecked against measurements", "r²SCAN": -0.59, "RPBE": -0.76, "PBEsol": -0.59}, {"member": "Mo(110), with half a layer of O in threefold hollows (2×1)", "note": "2p3/2 of Cl in SiMe3Cl, bonded to Si, and to Mo of the surface; counted from free SiMe3Cl's Cl bonded to Si; its sort is unchecked against measurements", "r²SCAN": -0.48, "RPBE": -0.63, "PBEsol": -0.5}, {"member": "bare W(110)", "note": "2p3/2 of Cl in SiMe3Cl, bonded to Si, and to W of the surface; counted from free SiMe3Cl's Cl bonded to Si; its sort is unchecked against measurements", "r²SCAN": -0.46, "RPBE": -0.63, "PBEsol": -0.51}, {"member": "bare TiN(100)", "note": "2p3/2 of Cl in SiMe3Cl, bonded to Si, and to Ti of the surface; counted from free SiMe3Cl's Cl bonded to Si; its own record has a doubt; its sort is unchecked against measurements. With a hole in every cell the work function is under 2 eV, so the species probably draws too many electrons.", "r²SCAN": -1.17, "RPBE": -1.37, "PBEsol": -1.23}, {"member": "hydroxylated monoclinic HfO₂(-111), with 2.3 terminal OH and 2.3 bridging OH per nm²", "note": "2p3/2 of Cl in SiMe3Cl, bonded to Si, and to Hf of the surface; counted from free SiMe3Cl's Cl bonded to Si; its sort is unchecked against measurements", "r²SCAN": -0.05, "HSE06": -0.04, "PBEsol": -0.12}, {"member": "amorphous SiO₂ with 4.1 OH per nm²", "note": "2p3/2 of Cl in SiMe3Cl (which has no bond to the surface), bonded to Si; counted from free SiMe3Cl's Cl bonded to Si; its sort is unchecked against measurements", "r²SCAN": 0.12, "HSE06": 0.1, "PBEsol": 0.07}], "agreement": {"margin": 0.1, "all methods": {"on_each_member's_sign": {"agree": 8, "disagree": 0, "too_close_to_tell": 2}, "on_each_pair's_order": {"agree": 33, "disagree": 0, "too_close_to_tell": 12}}, "PBEsol against r²SCAN": {"on_each_member's_sign": {"agree": 8, "disagree": 0, "too_close_to_tell": 2}, "on_each_pair's_order": {"agree": 33, "disagree": 0, "too_close_to_tell": 12}, "mean_difference": -0.02, "mean_absolute_difference_as_percent_of_the_mean_size": 7.1, "mean_absolute_difference_in_changes_between_members_as_percent_of_their_mean_size": 12.2}, "RPBE against r²SCAN": {"on_each_member's_sign": {"agree": 8, "disagree": 0}, "on_each_pair's_order": {"agree": 18, "disagree": 0, "too_close_to_tell": 10}, "mean_difference": -0.156, "mean_absolute_difference_as_percent_of_the_mean_size": 24.1, "mean_absolute_difference_in_changes_between_members_as_percent_of_their_mean_size": 13.6}, "HSE06 against r²SCAN": {"on_each_member's_sign": {"agree": 0, "disagree": 0, "too_close_to_tell": 2}, "on_each_pair's_order": {"agree": 1, "disagree": 0}, "mean_difference": -0.005, "mean_absolute_difference_as_percent_of_the_mean_size": null, "mean_absolute_difference_in_changes_between_members_as_percent_of_their_mean_size": 17.6}}}, {"quantity": "C 1s binding energy from the Fermi level, in eV", "methods_and_checks": ["Plane-wave PAW DFT in VASP 6.6.1, as the difference of total energies with and without a core hole, corrected on a surface for the hole's periodic images. Each functional takes the same structure, which r²SCAN+rVV10 in our DFT code relaxed, mostly from a learned potential's proposal. Each element's binding energies are tied to one measured line, so the functionals' agreement on their size shows little, and it's their changes between members that test them. The runs have a frozen core, and on our test molecules r²SCAN's 2p shifts of Al, Si, P and S were on average 6 to 7% larger than all-electron PySCF's, by up to 0.6 eV, and some metals' were off by as large a share or more. A small shift whose initial- and final-state parts nearly cancel can be off by a larger one. A member with unlike atoms of an element gives the sort that its note names. Unless the quantity names an element, that atom can be of another element from one member to the next, as the one that binds comes first. Outside metals each face has its own zero, its vacuum level, so a change of binding energy between faces includes that of their potentials, and spectra wouldn't show it as it stands. Members can differ in their site and coverage, and their own records have the known errors."], "members": [{"member": "bare Cu(111)", "note": "1s of C in SiMe3Cl, bonded to 3 H and Si; its own record has a doubt; its sort is unchecked against measurements. With a hole in every cell the work function is under 2 eV, so the species probably draws too many electrons.", "r²SCAN": 284.39, "RPBE": 284.45, "PBEsol": 284.32}, {"member": "bare Co(0001)", "note": "1s of C in SiMe3Cl, bonded to 3 H and Si; its own record has a doubt; its sort is unchecked against measurements. With a hole in every cell the work function is under 2 eV, so the species probably draws too many electrons.", "r²SCAN": 284.28, "RPBE": 284.43, "PBEsol": 284.3}, {"member": "bare Ru(0001)", "note": "1s of C in SiMe3Cl, bonded to 3 H and Si; its sort is unchecked against measurements", "r²SCAN": 284.23, "RPBE": 284.25, "PBEsol": 284.13}, {"member": "Ru(0001), with a quarter layer of O in hcp hollows (2×2)", "note": "1s of C in SiMe3Cl, bonded to 3 H and Si; its own record has a doubt; its sort is unchecked against measurements. With a hole in every cell the work function is under 2 eV, so the species probably draws too many electrons.", "r²SCAN": 284.39, "RPBE": 284.49, "PBEsol": 284.34}, {"member": "bare Mo(110)", "note": "1s of C in SiMe3Cl, bonded to 3 H and Si; its sort is unchecked against measurements", "r²SCAN": 284.46, "RPBE": 284.47, "PBEsol": 284.4}, {"member": "Mo(110), with half a layer of O in threefold hollows (2×1)", "note": "1s of C in SiMe3Cl, bonded to 3 H and Si; its own record has a doubt; its sort is unchecked against measurements. With a hole in every cell the work function is under 2 eV, so the species probably draws too many electrons.", "r²SCAN": 284.4, "RPBE": 284.48, "PBEsol": 284.37}, {"member": "bare W(110)", "note": "1s of C in SiMe3Cl, bonded to 3 H and Si; its sort is unchecked against measurements", "r²SCAN": 284.38, "RPBE": 284.42, "PBEsol": 284.35}, {"member": "bare TiN(100)", "note": "1s of C in SiMe3Cl, bonded to 3 H and Si; its own record has a doubt; its sort is unchecked against measurements. With a hole in every cell the work function is under 2 eV, so the species probably draws too many electrons.", "r²SCAN": 285.86, "RPBE": 285.75, "PBEsol": 285.69}], "agreement": {"margin": 0.1, "all methods": {"on_each_member's_sign": {"agree": 8, "disagree": 0}, "on_each_pair's_order": {"agree": 12, "disagree": 0, "too_close_to_tell": 16}}, "RPBE against r²SCAN": {"on_each_member's_sign": {"agree": 8, "disagree": 0}, "on_each_pair's_order": {"agree": 12, "disagree": 0, "too_close_to_tell": 16}, "mean_difference": 0.0438, "mean_absolute_difference_as_percent_of_the_mean_size": 0.0, "mean_absolute_difference_in_changes_between_members_as_percent_of_their_mean_size": 20.0}, "PBEsol against r²SCAN": {"on_each_member's_sign": {"agree": 8, "disagree": 0}, "on_each_pair's_order": {"agree": 12, "disagree": 0, "too_close_to_tell": 16}, "mean_difference": -0.0612, "mean_absolute_difference_as_percent_of_the_mean_size": 0.0, "mean_absolute_difference_in_changes_between_members_as_percent_of_their_mean_size": 14.6}}}, {"quantity": "shift from free SiMe3Cl's C bonded to 3 H and Si, in eV", "methods_and_checks": ["Plane-wave PAW DFT in VASP 6.6.1, as the difference of total energies with and without a core hole, corrected on a surface for the hole's periodic images. Each functional takes the same structure, which r²SCAN+rVV10 in our DFT code relaxed, mostly from a learned potential's proposal. Each element's binding energies are tied to one measured line, so the functionals' agreement on their size shows little, and it's their changes between members that test them. The runs have a frozen core, and on our test molecules r²SCAN's 2p shifts of Al, Si, P and S were on average 6 to 7% larger than all-electron PySCF's, by up to 0.6 eV, and some metals' were off by as large a share or more. A small shift whose initial- and final-state parts nearly cancel can be off by a larger one. A member with unlike atoms of an element gives the sort that its note names. Unless the quantity names an element, that atom can be of another element from one member to the next, as the one that binds comes first. Outside metals each face has its own zero, its vacuum level, so a change of binding energy between faces includes that of their potentials, and spectra wouldn't show it as it stands. Members can differ in their site and coverage, and their own records have the known errors."], "members": [{"member": "bare Cu(111)", "note": "1s of C in SiMe3Cl, bonded to 3 H and Si; counted from free SiMe3Cl's C bonded to 3 H and Si; its own record has a doubt; its sort is unchecked against measurements. With a hole in every cell the work function is under 2 eV, so the species probably draws too many electrons.", "r²SCAN": -0.9, "RPBE": -1.05, "PBEsol": -0.95}, {"member": "bare Co(0001)", "note": "1s of C in SiMe3Cl, bonded to 3 H and Si; counted from free SiMe3Cl's C bonded to 3 H and Si; its own record has a doubt; its sort is unchecked against measurements. With a hole in every cell the work function is under 2 eV, so the species probably draws too many electrons.", "r²SCAN": -0.85, "RPBE": -0.9, "PBEsol": -0.79}, {"member": "bare Ru(0001)", "note": "1s of C in SiMe3Cl, bonded to 3 H and Si; counted from free SiMe3Cl's C bonded to 3 H and Si; its sort is unchecked against measurements", "r²SCAN": -0.87, "RPBE": -0.99, "PBEsol": -0.89}, {"member": "Ru(0001), with a quarter layer of O in hcp hollows (2×2)", "note": "1s of C in SiMe3Cl, bonded to 3 H and Si; counted from free SiMe3Cl's C bonded to 3 H and Si; its own record has a doubt; its sort is unchecked against measurements. With a hole in every cell the work function is under 2 eV, so the species probably draws too many electrons.", "r²SCAN": -0.54, "RPBE": -0.6, "PBEsol": -0.55}, {"member": "bare Mo(110)", "note": "1s of C in SiMe3Cl, bonded to 3 H and Si; counted from free SiMe3Cl's C bonded to 3 H and Si; its sort is unchecked against measurements", "r²SCAN": -1.05, "RPBE": -1.19, "PBEsol": -1.06}, {"member": "Mo(110), with half a layer of O in threefold hollows (2×1)", "note": "1s of C in SiMe3Cl, bonded to 3 H and Si; counted from free SiMe3Cl's C bonded to 3 H and Si; its own record has a doubt; its sort is unchecked against measurements. With a hole in every cell the work function is under 2 eV, so the species probably draws too many electrons.", "r²SCAN": -0.65, "RPBE": -0.73, "PBEsol": -0.68}, {"member": "bare W(110)", "note": "1s of C in SiMe3Cl, bonded to 3 H and Si; counted from free SiMe3Cl's C bonded to 3 H and Si; its sort is unchecked against measurements", "r²SCAN": -0.85, "RPBE": -1.01, "PBEsol": -0.93}, {"member": "bare TiN(100)", "note": "1s of C in SiMe3Cl, bonded to 3 H and Si; counted from free SiMe3Cl's C bonded to 3 H and Si; its own record has a doubt; its sort is unchecked against measurements. With a hole in every cell the work function is under 2 eV, so the species probably draws too many electrons.", "r²SCAN": -1.58, "RPBE": -1.74, "PBEsol": -1.6}, {"member": "hydroxylated monoclinic HfO₂(-111), with 2.3 terminal OH and 2.3 bridging OH per nm²", "note": "1s of C in SiMe3Cl, bonded to 3 H and Si; counted from free SiMe3Cl's C bonded to 3 H and Si; its sort is unchecked against measurements", "r²SCAN": -0.62, "HSE06": -0.6, "PBEsol": -0.68}, {"member": "amorphous SiO₂ with 4.1 OH per nm²", "note": "1s of C in SiMe3Cl (which has no bond to the surface), bonded to 3 H and Si; counted from free SiMe3Cl's C bonded to 3 H and Si; its sort is unchecked against measurements", "r²SCAN": -0.66, "HSE06": -0.66, "PBEsol": -0.72}], "agreement": {"margin": 0.1, "all methods": {"on_each_member's_sign": {"agree": 10, "disagree": 0}, "on_each_pair's_order": {"agree": 34, "disagree": 0, "too_close_to_tell": 11}}, "PBEsol against r²SCAN": {"on_each_member's_sign": {"agree": 10, "disagree": 0}, "on_each_pair's_order": {"agree": 34, "disagree": 0, "too_close_to_tell": 11}, "mean_difference": -0.028, "mean_absolute_difference_as_percent_of_the_mean_size": 4.7, "mean_absolute_difference_in_changes_between_members_as_percent_of_their_mean_size": 13.8}, "RPBE against r²SCAN": {"on_each_member's_sign": {"agree": 8, "disagree": 0}, "on_each_pair's_order": {"agree": 22, "disagree": 0, "too_close_to_tell": 6}, "mean_difference": -0.115, "mean_absolute_difference_as_percent_of_the_mean_size": 12.6, "mean_absolute_difference_in_changes_between_members_as_percent_of_their_mean_size": 15.9}, "HSE06 against r²SCAN": {"on_each_member's_sign": {"agree": 2, "disagree": 0}, "on_each_pair's_order": {"agree": 0, "disagree": 0, "too_close_to_tell": 1}, "mean_difference": 0.01, "mean_absolute_difference_as_percent_of_the_mean_size": 1.6, "mean_absolute_difference_in_changes_between_members_as_percent_of_their_mean_size": null}}}, {"quantity": "shift from the substrate's own line, of a surface atom that the species has changed, in eV", "methods_and_checks": ["Plane-wave PAW DFT in VASP 6.6.1, as the difference of total energies with and without a core hole, corrected on a surface for the hole's periodic images. Each functional takes the same structure, which r²SCAN+rVV10 in our DFT code relaxed, mostly from a learned potential's proposal. Each element's binding energies are tied to one measured line, so the functionals' agreement on their size shows little, and it's their changes between members that test them. The runs have a frozen core, and on our test molecules r²SCAN's 2p shifts of Al, Si, P and S were on average 6 to 7% larger than all-electron PySCF's, by up to 0.6 eV, and some metals' were off by as large a share or more. A small shift whose initial- and final-state parts nearly cancel can be off by a larger one. A member with unlike atoms of an element gives the sort that its note names. Unless the quantity names an element, that atom can be of another element from one member to the next, as the one that binds comes first. Outside metals each face has its own zero, its vacuum level, so a change of binding energy between faces includes that of their potentials, and spectra wouldn't show it as it stands. Members can differ in their site and coverage, and their own records have the known errors."], "members": [{"member": "bare Cu(111)", "note": "2p3/2 of surface Cu bonded to 9 Cu, and to Cl of the species; its sort is unchecked against measurements", "r²SCAN": -0.25, "RPBE": -0.27, "PBEsol": -0.27}, {"member": "bare Co(0001)", "note": "2p3/2 of surface Co bonded to 9 Co, and to Cl of the species; its own record has a doubt; its sort is unchecked against measurements", "r²SCAN": -0.18, "RPBE": -0.19, "PBEsol": -0.19}, {"member": "bare Ru(0001)", "note": "3d5/2 of surface Ru bonded to 9 Ru, and to Cl of the species; its sort is unchecked against measurements", "r²SCAN": -0.28, "RPBE": -0.27, "PBEsol": -0.23}, {"member": "Ru(0001), with a quarter layer of O in hcp hollows (2×2)", "note": "3d5/2 of surface Ru bonded to 9 Ru, and to Cl of the species; its sort is unchecked against measurements", "r²SCAN": -0.39, "RPBE": -0.37, "PBEsol": -0.33}, {"member": "bare Mo(110)", "note": "3d5/2 of surface Mo bonded to 10 Mo, and to Cl of the species; its sort is unchecked against measurements", "r²SCAN": -0.12, "RPBE": -0.15, "PBEsol": -0.13}, {"member": "Mo(110), with half a layer of O in threefold hollows (2×1)", "note": "3d5/2 of surface Mo bonded to O and 10 Mo, and to Cl of the species; its sort is unchecked against measurements", "r²SCAN": 0.22, "RPBE": 0.17, "PBEsol": 0.18}, {"member": "bare W(110)", "note": "4f7/2 of surface W bonded to 10 W, and to Cl of the species; its sort is unchecked against measurements", "r²SCAN": -0.11, "RPBE": -0.11, "PBEsol": -0.09}, {"member": "bare TiN(100)", "note": "2p3/2 of surface Ti bonded to 5 N, and to Cl of the species; its sort is unchecked against measurements", "r²SCAN": 0.09, "RPBE": 0.07, "PBEsol": 0.07}, {"member": "hydroxylated monoclinic HfO₂(-111), with 2.3 terminal OH and 2.3 bridging OH per nm²", "note": "4f7/2 of surface Hf bonded to 6 O, and to Cl of the species; its sort is unchecked against measurements", "r²SCAN": 0.29, "HSE06": 0.32, "PBEsol": 0.27}], "agreement": {"margin": 0.1, "all methods": {"on_each_member's_sign": {"agree": 7, "disagree": 0, "too_close_to_tell": 2}, "on_each_pair's_order": {"agree": 25, "disagree": 0, "too_close_to_tell": 11}}, "PBEsol against r²SCAN": {"on_each_member's_sign": {"agree": 7, "disagree": 0, "too_close_to_tell": 2}, "on_each_pair's_order": {"agree": 26, "disagree": 0, "too_close_to_tell": 10}, "mean_difference": 0.00111, "mean_absolute_difference_as_percent_of_the_mean_size": 13.0, "mean_absolute_difference_in_changes_between_members_as_percent_of_their_mean_size": 14.1}, "RPBE against r²SCAN": {"on_each_member's_sign": {"agree": 7, "disagree": 0, "too_close_to_tell": 1}, "on_each_pair's_order": {"agree": 19, "disagree": 0, "too_close_to_tell": 9}, "mean_difference": -0.0125, "mean_absolute_difference_as_percent_of_the_mean_size": 9.8, "mean_absolute_difference_in_changes_between_members_as_percent_of_their_mean_size": 11.5}}}, {"quantity": "Si 2p3/2 binding energy from the clean face's vacuum level, in eV", "methods_and_checks": ["Plane-wave PAW DFT in VASP 6.6.1, as the difference of total energies with and without a core hole, corrected on a surface for the hole's periodic images. Each functional takes the same structure, which r²SCAN+rVV10 in our DFT code relaxed, mostly from a learned potential's proposal. Each element's binding energies are tied to one measured line, so the functionals' agreement on their size shows little, and it's their changes between members that test them. The runs have a frozen core, and on our test molecules r²SCAN's 2p shifts of Al, Si, P and S were on average 6 to 7% larger than all-electron PySCF's, by up to 0.6 eV, and some metals' were off by as large a share or more. A small shift whose initial- and final-state parts nearly cancel can be off by a larger one. A member with unlike atoms of an element gives the sort that its note names. Unless the quantity names an element, that atom can be of another element from one member to the next, as the one that binds comes first. Outside metals each face has its own zero, its vacuum level, so a change of binding energy between faces includes that of their potentials, and spectra wouldn't show it as it stands. Members can differ in their site and coverage, and their own records have the known errors."], "members": [{"member": "hydroxylated monoclinic HfO₂(-111), with 2.3 terminal OH and 2.3 bridging OH per nm²", "note": "2p3/2 of Si in SiMe3Cl, bonded to 3 C and Cl; its sort is unchecked against measurements", "r²SCAN": 106.77, "HSE06": 106.82, "PBEsol": 106.68}, {"member": "amorphous SiO₂ with 4.1 OH per nm²", "note": "2p3/2 of Si in SiMe3Cl (which has no bond to the surface), bonded to 3 C and Cl; its sort is unchecked against measurements", "r²SCAN": 106.77, "HSE06": 106.81, "PBEsol": 106.7}], "agreement": {"margin": 0.1, "all methods": {"on_each_member's_sign": {"agree": 2, "disagree": 0}, "on_each_pair's_order": {"agree": 0, "disagree": 0, "too_close_to_tell": 1}}, "HSE06 against r²SCAN": {"on_each_member's_sign": {"agree": 2, "disagree": 0}, "on_each_pair's_order": {"agree": 0, "disagree": 0, "too_close_to_tell": 1}, "mean_difference": 0.045, "mean_absolute_difference_as_percent_of_the_mean_size": 0.0, "mean_absolute_difference_in_changes_between_members_as_percent_of_their_mean_size": null}, "PBEsol against r²SCAN": {"on_each_member's_sign": {"agree": 2, "disagree": 0}, "on_each_pair's_order": {"agree": 0, "disagree": 0, "too_close_to_tell": 1}, "mean_difference": -0.08, "mean_absolute_difference_as_percent_of_the_mean_size": 0.1, "mean_absolute_difference_in_changes_between_members_as_percent_of_their_mean_size": null}}}, {"quantity": "Cl 2p3/2 binding energy from the clean face's vacuum level, in eV", "methods_and_checks": ["Plane-wave PAW DFT in VASP 6.6.1, as the difference of total energies with and without a core hole, corrected on a surface for the hole's periodic images. Each functional takes the same structure, which r²SCAN+rVV10 in our DFT code relaxed, mostly from a learned potential's proposal. Each element's binding energies are tied to one measured line, so the functionals' agreement on their size shows little, and it's their changes between members that test them. The runs have a frozen core, and on our test molecules r²SCAN's 2p shifts of Al, Si, P and S were on average 6 to 7% larger than all-electron PySCF's, by up to 0.6 eV, and some metals' were off by as large a share or more. A small shift whose initial- and final-state parts nearly cancel can be off by a larger one. A member with unlike atoms of an element gives the sort that its note names. Unless the quantity names an element, that atom can be of another element from one member to the next, as the one that binds comes first. Outside metals each face has its own zero, its vacuum level, so a change of binding energy between faces includes that of their potentials, and spectra wouldn't show it as it stands. Members can differ in their site and coverage, and their own records have the known errors."], "members": [{"member": "hydroxylated monoclinic HfO₂(-111), with 2.3 terminal OH and 2.3 bridging OH per nm²", "note": "2p3/2 of Cl in SiMe3Cl, bonded to Si, and to Hf of the surface; its sort is unchecked against measurements", "r²SCAN": 205.27, "HSE06": 205.26, "PBEsol": 205.2}, {"member": "amorphous SiO₂ with 4.1 OH per nm²", "note": "2p3/2 of Cl in SiMe3Cl (which has no bond to the surface), bonded to Si; its sort is unchecked against measurements", "r²SCAN": 205.44, "HSE06": 205.4, "PBEsol": 205.39}], "agreement": {"margin": 0.1, "all methods": {"on_each_member's_sign": {"agree": 2, "disagree": 0}, "on_each_pair's_order": {"agree": 1, "disagree": 0}}, "HSE06 against r²SCAN": {"on_each_member's_sign": {"agree": 2, "disagree": 0}, "on_each_pair's_order": {"agree": 1, "disagree": 0}, "mean_difference": -0.025, "mean_absolute_difference_as_percent_of_the_mean_size": 0.0, "mean_absolute_difference_in_changes_between_members_as_percent_of_their_mean_size": 17.6}, "PBEsol against r²SCAN": {"on_each_member's_sign": {"agree": 2, "disagree": 0}, "on_each_pair's_order": {"agree": 1, "disagree": 0}, "mean_difference": -0.06, "mean_absolute_difference_as_percent_of_the_mean_size": 0.0, "mean_absolute_difference_in_changes_between_members_as_percent_of_their_mean_size": 11.8}}}, {"quantity": "C 1s binding energy from the clean face's vacuum level, in eV", "methods_and_checks": ["Plane-wave PAW DFT in VASP 6.6.1, as the difference of total energies with and without a core hole, corrected on a surface for the hole's periodic images. Each functional takes the same structure, which r²SCAN+rVV10 in our DFT code relaxed, mostly from a learned potential's proposal. Each element's binding energies are tied to one measured line, so the functionals' agreement on their size shows little, and it's their changes between members that test them. The runs have a frozen core, and on our test molecules r²SCAN's 2p shifts of Al, Si, P and S were on average 6 to 7% larger than all-electron PySCF's, by up to 0.6 eV, and some metals' were off by as large a share or more. A small shift whose initial- and final-state parts nearly cancel can be off by a larger one. A member with unlike atoms of an element gives the sort that its note names. Unless the quantity names an element, that atom can be of another element from one member to the next, as the one that binds comes first. Outside metals each face has its own zero, its vacuum level, so a change of binding energy between faces includes that of their potentials, and spectra wouldn't show it as it stands. Members can differ in their site and coverage, and their own records have the known errors."], "members": [{"member": "hydroxylated monoclinic HfO₂(-111), with 2.3 terminal OH and 2.3 bridging OH per nm²", "note": "1s of C in SiMe3Cl, bonded to 3 H and Si; its sort is unchecked against measurements", "r²SCAN": 289.53, "HSE06": 289.57, "PBEsol": 289.51}, {"member": "amorphous SiO₂ with 4.1 OH per nm²", "note": "1s of C in SiMe3Cl (which has no bond to the surface), bonded to 3 H and Si; its sort is unchecked against measurements", "r²SCAN": 289.49, "HSE06": 289.51, "PBEsol": 289.48}], "agreement": {"margin": 0.1, "all methods": {"on_each_member's_sign": {"agree": 2, "disagree": 0}, "on_each_pair's_order": {"agree": 0, "disagree": 0, "too_close_to_tell": 1}}, "HSE06 against r²SCAN": {"on_each_member's_sign": {"agree": 2, "disagree": 0}, "on_each_pair's_order": {"agree": 0, "disagree": 0, "too_close_to_tell": 1}, "mean_difference": 0.03, "mean_absolute_difference_as_percent_of_the_mean_size": 0.0, "mean_absolute_difference_in_changes_between_members_as_percent_of_their_mean_size": null}, "PBEsol against r²SCAN": {"on_each_member's_sign": {"agree": 2, "disagree": 0}, "on_each_pair's_order": {"agree": 0, "disagree": 0, "too_close_to_tell": 1}, "mean_difference": -0.015, "mean_absolute_difference_as_percent_of_the_mean_size": 0.0, "mean_absolute_difference_in_changes_between_members_as_percent_of_their_mean_size": null}}}]}